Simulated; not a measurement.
{"formula": "AgRuTeO6", "space_group": "P-31c", "property": "Mössbauer parameters", "of": {"nucleus": "99Ru"}, "method": {"name": "r²SCAN", "program": "dft", "known_error": "In our tests its isomer shifts missed 11 measured ones by 0.06 mm/s on average, of a range of 1.9."}, "notes": ["The parameters are for atoms at rest. Velocities are for the γ ray of 89.4 keV. The coupling is eQVzz, for the excited level's tabulated quadrupole moment Q of +231 mb (Stone, IAEA, INDC(NDS)-0833, 2021).", "The hyperfine field rests on the calculated magnetic order, leaves out its orbital and dipolar parts, which can be as large, and isn't given as a value. In our tests on two oxides, with parallel spins, it was 0.9 and 2.9 times the measured one.", "The isomer shift is against Ru metal, from the density at the nucleus by a straight line that is fitted to the measured shifts of 11 sites. Four of those are complex ions, which we calculated in salts of our own choice. We haven't compared this nucleus's calculated couplings with measured ones.", "Spin–orbit coupling is left out, which can move the gradients at and beside Te. In our tests it moved some heavy elements' by next to nothing, and Bi's in Bi₂Se₃ by over half.", "The gradients are those of the magnetic state, whose order, uneven filling of the orbitals or slight distortion can give a site a gradient or an asymmetry that the structure's symmetry forbids.", "The gradient at Ru depends on how its open d shell is filled, which spin–orbit coupling, left out here, can change. In our tests on four salts of Fe with nearly degenerate d orbitals, the splittings were mostly 1.6 to 3 times too large.", "The remaining notes are on the crystal's structure and ground state.", "The magnetic orders were compared without spin–orbit coupling, which is strong on Ru, and can change which is lowest.", "r²SCAN can choose the wrong magnetic order, or give one to a crystal that really has none."], "caution": "The crystal's structure or ground state is in some doubt; see the notes after the results.", "structure": {"cell": {"a": 5.192, "c": 10.003}, "sites": [["Ag", "2b", 0, 0, 0], ["Ru", "2c", "1/3", "2/3", 0.25], ["Te", "2d", "2/3", "1/3", 0.25], ["O", "12i", -0.0016, 0.372, 0.1432]], "relaxed_in": "r²SCAN", "starting_structure": "a calculated one from the Alexandria database"}, "values": {"sites": {"Ru": {"isomer_shift_mm_per_s": -0.02, "quadrupole_coupling_mm_per_s": 0.28, "Vzz_1e21_V_per_m2": 3.6, "asymmetry": 0.07, "Vzz_axis": "along c", "contact_hyperfine_field_T": null}}}, "ground_state": {"method": "r²SCAN", "program": "dft", "energy_above_hull_meV_per_atom": 0, "magnetic_order": "antiferromagnetic"}, "notes_on_the_results": {"notes": ["At Ru the calculation gives a contact hyperfine field of size 41.9 T.", "By Löwdin's projections, Ru's d orbitals hold 5.99 electrons, and dxy + dx²−y² − (dxz + dyz)/2 − dz² is +0.04, with z along the axis of Vzz. These counts move charge from anions to cations, so they compare only between sites with like neighbours, and to about 0.03 electron. A positive imbalance makes Vzz more positive, but uneven p orbitals, which aren't counted, often outweigh it.", "The remaining notes are on the crystal's structure and ground state.", "A non-collinear magnetic order, of which none was calculated, is likely to be lower.", "In its magnetic order, a distortion shifts atoms by up to 0.02 Å, which is averaged out in the structure that is given.", "The ground state's band edges weren't searched for again with spin–orbit coupling, so its gap with that may be too wide.", "Without a U, the gap in r²SCAN of a compound with moments on an open d shell can be several times too narrow."]}, "run_times": {"this_property": ["r²SCAN single point with electric field gradients (36 atoms, 90 k-points, spin-polarised): 36 s on 16 vCPUs (AMD EPYC).", "r²SCAN single point (36 atoms, 90 k-points, spin-polarised): 55 s on 16 vCPUs (AMD EPYC).", "Together these used 24 vCPU-minutes."]}}